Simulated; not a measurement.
{"formula": "Ti6AuZn5", "space_group": "Cmmm", "property": "altermagnetism and spin splitting", "method": {"name": "r²SCAN", "program": "dft", "known_error": "Its classing of a given order agreed with a second analysis for all 137 antiferromagnets in our tests, so it is as sure as the calculated order and structure."}, "notes": ["These values belong to the calculated collinear order, which may well not be the real one, and another order would have others.", "The values leave out spin–orbit coupling.", "The remaining notes are on the crystal's structure and ground state.", "r²SCAN can give a metal moments that are too large, or that the real one lacks, and can choose the wrong order."], "caution": "The crystal's structure or ground state is in some doubt; see the notes after the results.", "values": {"is_altermagnet": false, "largest_spin_moment_within_a_sphere_μB": 0.75}, "structure": {"cell": {"a": 3.979, "b": 11.967, "c": 7.869}, "sites": [["Ti", "4k", 0, 0, 0.2541], ["Ti", "8n", 0, 0.3324, 0.2534], ["Au", "2b", 0.5, 0, 0], ["Zn", "2c", 0.5, 0, 0.5], ["Zn", "4i", 0, 0.1662, 0], ["Zn", "4j", 0, 0.1666, 0.5]], "relaxed_in": "r²SCAN", "starting_structure": "a calculated one from the Alexandria database"}, "ground_state": {"method": "r²SCAN", "program": "dft", "energy_above_hull_meV_per_atom": 18, "magnetic_order": "antiferromagnetic"}, "notes_on_the_results": {"notes": ["In the calculated order, spins are parallel out to 3.88 Å, and opposed in 1/3 of the Ti2–Ti2 pairs at 3.98 Å and in all of the Ti1–Ti1 pairs at 4.00 Å. An element's sites are numbered as they come in the structure. The real crystal's pattern can be another.", "It isn't an altermagnet, since a translation takes one spin's atoms to the other's, which makes the two spins' bands the same at every k-point. None of the orders that were searched is one.", "The remaining notes are on the crystal's structure and ground state.", "The crystal's relaxation moved far from the starting structure."]}}